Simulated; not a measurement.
{"formula": "AgB2S4O16", "space_group": "P-1", "property": "lattice thermal conductivity", "of": {"temperature_K": 600}, "method": {"name": "the phonons' Boltzmann equation with three-phonon, four-phonon and isotope scattering but none by spins, and wave-like tunnelling between branches, on forces from r²SCAN", "program": "The DFT code, phono3py 4.13 and FourPhonon 1.3, with our own scripts for the force constants", "known_error": "In our tests near 300 K, some in PBEsol, crystals that were too anharmonic for this method or had imaginary modes came out at 0.3 to 4 times the measured value."}, "notes": ["The crystal is taken as perfectly ordered, and any mixing of its elements on one kind of site, as in a solid solution, would usually lower the conductivity, and greatly if their masses differ widely.", "The forces are those of the ferromagnetic state that was calculated, at 0 K. Heat that the spins carry is left out, and so is their scattering of phonons. That scattering would lower the lattice's part, above all where the spins are disordered. In our test at 300 K, MnF₂, MnO and MnTe, and NiO and Fe₂O₃ with a U, came out at 0.7 to 1.4 times their measured conductivities, but Cr₂O₃ at 3.4 times.", "An element's sites are numbered in the order in which the structure lists them.", "Wavevectors q are in the reciprocal axes of the conventional cell.", "The remaining notes are on the crystal's structure and ground state.", "r²SCAN can choose the wrong magnetic order, or give one to a crystal that really has none."], "caution": "Some of these results are doubtful; see the notes after them.", "values": {"conductivity_W_per_m_K": null}, "structure": {"cell": {"a": 5.533, "b": 7.157, "c": 8.347, "alpha": 74.27, "beta": 69.74, "gamma": 85.89}, "sites": [["Ag", "1a", 0, 0, 0], ["B", "2i", 0.1031, 0.2705, 0.4766], ["S", "2i", 0.0865, 0.4361, 0.7351], ["S", "2i", 0.2686, 0.9943, 0.2981], ["O", "2i", 0.0804, 0.0784, 0.2137], ["O", "2i", 0.0769, 0.7063, 0.1082], ["O", "2i", 0.1152, 0.4334, 0.3237], ["O", "2i", 0.1668, 0.7965, 0.429], ["O", "2i", 0.2174, 0.3328, 0.5888], ["O", "2i", 0.2772, 0.5375, 0.7574], ["O", "2i", 0.2793, 0.1198, 0.4172], ["O", "2i", 0.478, 0.0326, 0.8117]], "relaxed_in": "r²SCAN", "starting_structure": "a guess, made by putting other elements into another crystal's structure, and relaxing or resizing it with learned potentials"}, "ground_state": {"method": "r²SCAN", "program": "dft", "energy_above_hull_meV_per_atom": 0, "magnetic_order": "ferromagnetic", "kind_of_order_is_decided_in_this_method": false}, "notes_on_the_results": {"notes": ["The conductivity isn't settled, since the calculation gives its phonons a mean width of 20.2% of their frequencies, counting none as over 100%, which is too wide for the method, whose limit is 8%. That width may be the method's error, since the crystal has stiff bonds, with phonons up to 1398 cm⁻¹, and where such bonds swing, as in a molecular ion, this method can overstate four-phonon scattering. Without four-phonon scattering, whose calculated rates are unsure once they are so high, the mean width would be 5.1%. The fitted force constants give no imaginary phonon.", "The solution itself came to 1.28 W/(m K), as a mean over directions. That and the figures below may be far off, and count as no values. In our tests, crystals that were too anharmonic mostly came out at 0.4 to 0.9 times their measured conductivities, but CuI at 4 times. The force constants were fitted to the forces in 142 randomly displaced supercells, with Born charges found by perturbation theory with PBEsol+U, on the crystal as relaxed in that, with a U of 5 eV on Ag.", "By direction, the solution came to 1.09 W/(m K) along a, 1.65 along b and 1.22 along c, and its principal values are 0.97, 1.18 and 1.70. The lowest lies 16° from the normal to b and c.", "The heat capacity is 2.63 MJ/(m³ K). In displacements as large as classical thermal motion's, the cubic forces are 19% of the harmonic ones. The strongest bonds set that figure, which says little of a loosely held atom. Over all the modes, most of which carry little heat, the phonons' widths are on average 20.2% of their frequencies, and would be 5.1% without four-phonon scattering. Four-phonon collisions make 44% of the scattering of those that carry the heat.", "Half of the heat is carried by phonons below 206 cm⁻¹, and nine tenths below 965, in a spectrum that reaches 1398 and whose widest gap runs from 1194 to 1340. Half is carried by free paths of over 0.52 nm, in modes that hold 3.9% of the heat capacity. Half is carried by phonons that are faster than 2.1 km/s, and half by those that live longer than 0.27 ps. These medians follow whichever modes still carry the heat, so more scattering can raise them.", "By frequency, in steps of 200 cm⁻¹ from zero, the shares of the heat are 48, 16, 9, 13, 5 and 8%, with 1% above 1200. By branch, counted from the lowest at each wavevector, the first 6 carry 14, 10, 11, 1, 0 and 0%, and the other 63 together 63%.", "These are the 8 modes with the largest shares of the heat on this mesh of 245 wavevectors, each with its number of equivalent wavevectors, its frequency, speed and lifetime, and their joint share: branch 3 at q = (1/7, 0, 1/7), ×2, 36 cm⁻¹, 5.0 km/s, 2.9 ps, 6.5%; branch 1 at q = (0, 1/7, 1/5), ×2, 14 cm⁻¹, 2.4 km/s, 3.7 ps, 1.7%; branch 2 at q = (1/7, 1/7, 1/7), ×2, 29 cm⁻¹, 2.7 km/s, 2.3 ps, 1.4%; branch 3 at q = (1/7, 1/7, 1/7), ×2, 31 cm⁻¹, 3.5 km/s, 1.3 ps, 1.4%; branch 2 at q = (0, 1/7, 0), ×2, 20 cm⁻¹, 2.8 km/s, 2.5 ps, 1.3%; branch 2 at q = (0, 0, 1/5), ×2, 29 cm⁻¹, 3.2 km/s, 1.4 ps, 1.3%; branch 1 at q = (−1/7, 1/7, 2/35), ×2, 25 cm⁻¹, 2.4 km/s, 2.7 ps, 1.2%; branch 1 at q = (1/7, 0, −2/35), ×2, 12 cm⁻¹, 2.0 km/s, 3.2 ps, 1.2%. The modes nearest Γ also stand for the longer waves that the mesh misses, so their shares, and those of the lowest frequencies, depend on the mesh. The four-phonon rates are sampled at random, so the lifetime and share of a mode that is scattered mostly that way can be far off.", "It would be 33% higher without four-phonon scattering, the same with one isotope of each element, and the same by relaxation times. Tunnelling between modes gives 81% of it, or 1.0 W/(m K), which is left out of the shares of the heat above. In grains of 100 nm, whose walls scatter every phonon, it is 1.27 W/(m K), or 99% as much. That includes 1.0 W/(m K) of tunnelling, which was calculated again with the walls' scattering added to the modes' widths. Of the heat in those grains, tunnelling aside, half is carried below 221 cm⁻¹ and nine tenths below 970, and the lowest three branches carry 34%. With tunnelling, the conductivity within such a grain is 1.08 W/(m K) along a, 1.64 along b and 1.22 along c. Tunnelling isn't calculated again for the mean values without four-phonon scattering and with one isotope of each element, but is held at 1.0 W/(m K).", "By the fitted force constants, the lowest optical mode at Γ is 56 cm⁻¹, with 81% of its kinetic energy on O (35% on O6 and 34% on O2) and 19% on S (17% on S1); and the lowest mode of the waves that double the cell, at q = (1/2, 0, 0), is 14 cm⁻¹, with 49% of its kinetic energy on O, 25% on S (13% on S1 and 12% on S2) and 22% on Ag. Under 40 cm⁻¹ the fit can be off by tens of cm⁻¹, and can hide a weak instability. A mode can be low because its atoms are heavy, so these shares needn't show which atom is held most loosely.", "At 600 K its phonons are strongly damped. Heat then also shifts their frequencies, which is left out, and can change the value by a third or more. The widths and the four-phonon share may be too high, and the conductivity too low, since the crystal has stiff bonds, with phonons up to 1398 cm⁻¹, and where such bonds swing, as in a molecular ion, this method can overstate four-phonon scattering.", "In its harmonic spectrum, by frozen waves, a mode at Γ or on the zone's boundary is too soft, beside the calculation's noise, to be sure of its frequency or that it's real.", "The remaining notes are on the crystal's structure and ground state.", "The magnetic order is undecided, since the lowest states are too close to rank with confidence.", "The gap depends on the order: in r²SCAN and on the same k-points, another state, with opposed spins and no net moment, has a gap that is 0.06 eV wider.", "Without a U, the gap in r²SCAN of a compound with moments on an open d shell can be several times too narrow."]}, "run_times": {"this_property": ["Drawing of randomly displaced supercells: 4 s on 4 vCPUs (AMD EPYC).", "r²SCAN single point, 146 runs (spin-polarised): from 11 s (69 atoms, 6 k-points) to 67 s (115 atoms, 2×2×2 k-mesh) on 16 vCPUs (AMD EPYC), summing to 68 min.", "PBEsol+U single point, 4 runs (23 atoms, spin-polarised): from 14 s (24 k-points, light settings) to 19 s (36 k-points) on 4 vCPUs (AMD EPYC), summing to 64 s.", "PBEsol+U single point (23 atoms, 192 k-points, spin-polarised): 23 s on 16 vCPUs (AMD EPYC).", "PBEsol+U search for the lowest filling of the orbitals, 2 runs (23 atoms, 12 k-points, spin-polarised, light settings): 8 to 15 s each on 4 vCPUs (AMD EPYC).", "PBEsol+U relaxation, 3 runs (23 atoms, spin-polarised): from 29 s (140 k-points, 2 steps) to 41 s (60 k-points, 9 steps) on 16 vCPUs (AMD EPYC), summing to 1.8 min.", "PBEsol+U single point with band energies, 2 runs (23 atoms, 140 k-points, spin-polarised): 26 s (bands at 38 k-points) and 37 s (bands at 248 k-points) on 16 vCPUs (AMD EPYC).", "PBEsol+U DFPT permittivity and Born charges with their ground state (23 atoms, 84 k-points, further k-points of its own for the field's response, spin-polarised): 1.9 min on 16 vCPUs (AMD EPYC).", "phono3py and FourPhonon, phonon Boltzmann transport with three-phonon scattering and randomly sampled four-phonon processes, after a fit of force constants to given forces (23 atoms, 245 three-phonon q-points): 16 min on 16 vCPUs (AMD EPYC).", "Together these used 24 vCPU-hours."]}}